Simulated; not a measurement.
{"formula": "Ba13Sn8Si6As22", "space_group": "I-42m", "property": "point defect", "of": {"defect": "interstitial H"}, "method": {"name": "HSE06 supercell at one k-point, with the atoms held where r²SCAN+rVV10 left them after a search in PBEsol, and corrected for its size", "program": "VASP 6.6.1, with our DFT code for the band gap and the permittivities, and pydefect 0.10.1 for the correction", "known_error": "Hydrogen's levels were 0.09 eV from measured ones on average in eight semiconductors."}, "notes": ["Charges from +1 to −1 were calculated, in a supercell of 49 atoms whose images lie 12.3 Å apart. There, at one mean-value k-point, away from Γ, VASP relaxed eleven defect structures with PBEsol, and then, with r²SCAN+rVV10, the best at each charge that the defect held. A relaxation stops, often at its first step in the second functional, once it is predicted to gain under 4 meV more in the first or 8 meV in the second, and that gain is counted. One that runs out of steps may have up to 50 meV left. The size correction (after Kumagai and Oba) uses a static permittivity taken as 20 to 23 by axis. In our DFT code's perturbation theory with r²SCAN a polar vibration is too near zero in frequency to fix the permittivity, and that vibration is taken as real and very soft.", "Only its likeliest places were calculated, so a lower one may have been missed. Only the nearest neighbours are listed, so longer bonds may be left out."], "caution": "The crystal's structure or ground state is in some doubt; see the notes after the results.", "values": {"host_band_gap_eV": 1.18, "stable_charges": [1, -1], "transition_levels": [{"charges": "+1/-1", "above_valence_band_eV": 0.8, "below_conduction_band_eV": 0.38}]}, "structure": {"cell": {"a": 14.488, "c": 13.624}, "sites": [["Ba", "2a", 0, 0, 0], ["Ba", "8i", 0.1675, 0.1675, 0.326], ["Ba", "16j", 0.1255, 0.367, 0.5844], ["Sn", "16j", 0.0497, 0.2279, 0.8334], ["Si", "4d", 0, 0.5, 0.25], ["Si", "8i", 0.0846, 0.0846, 0.5994], ["As", "4e", 0, 0, 0.2844], ["As", "8g", 0.1868, 0, 0.5], ["As", "8i", 0.1695, 0.1695, 0.9738], ["As", "8i", 0.1791, 0.1791, 0.6981], ["As", "16j", 0.0922, 0.3982, 0.3444]], "relaxed_in": "r²SCAN+rVV10", "starting_structure": "a measured one from the Crystallography Open Database"}, "ground_state": {"method": "r²SCAN+rVV10", "program": "our DFT code", "energy_above_hull_meV_per_atom": 0, "magnetic_order": "none"}, "notes_on_the_results": {"notes": ["VASP then ran HSE06 on three of the defect's structures and on the perfect cell, with the atoms held. Those are the states that were stable in r²SCAN or might become so, and the hybrid hasn't tested any other charge. The valence-band top is the perfect cell's highest level, moved by r²SCAN's step from its k-point to the true top, and the gap of 1.2 eV is HSE06's by our DFT code. These values leave out spin–orbit coupling, which narrows the ground state's gap by 0.02 eV.", "As the Fermi level rises through the gap, the defect's charge goes from +1 to −1. (+1/−1) lies 0.80 eV above the valence-band top and 0.38 eV below the conduction-band bottom. It takes more than one electron at once (negative U), and there the charge 0 lies 0.36 eV higher by a hydrogen-like estimate.", "Counting from the valence-band top, the study from r²SCAN+rVV10's energies, in the same gap, has (+1/−1) at 0.72 eV.", "At a charge of +1, it has 1 As at 1.56 Å. At a charge of −1, it has 4 Ba at 2.66 Å and 4 As at 3.13 Å.", "The remaining notes are on the crystal's structure and ground state.", "At its size, the gap in r²SCAN+rVV10 is typically 20 to 40% too narrow, by our tests, and can be under half the real one."]}, "run_times": {"this_property": ["Our DFT code, r²SCAN single point (49 atoms, 2×2×2 k-mesh): 42 s on 4 vCPUs (AMD EPYC).", "Our DFT code, r²SCAN single point (49 atoms, 3×3×3 k-mesh): 23 s on 16 vCPUs (AMD EPYC).", "Our DFT code, r²SCAN single point with band energies, 4 runs (49 atoms): from 41 s (3×3×3 k-mesh, bands at 4 k-points) to 87 s (2×2×2 k-mesh, bands at 30 k-points) on 16 vCPUs, summing to 4.3 min.", "Our DFT code, HSE06 single point with band energies (49 atoms, 4 k-points, bands at 1 k-point): 15 min on 32 vCPUs (Intel Xeon).", "Our DFT code, r²SCAN DFPT Γ-point phonons, permittivity and Born charges with their ground state (49 atoms, 3×3×3 k-mesh, further k-points of its own for the field's response): 40 min on 16 vCPUs (Intel Xeon).", "Our DFT code, r²SCAN DFPT Γ-point phonons with their ground state (49 atoms, 4×4×4 k-mesh): 44 min on 16 vCPUs (Intel Xeon).", "pydefect, finite-size charge corrections, 13 runs: 2 to 3 s each on 4 vCPUs, summing to 27 s.", "Its runs, timed or not, include those on the perfect crystal, and the semilocal search for the defect's structures."]}}